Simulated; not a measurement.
{"formula": "RbK2AlAs2", "space_group": "Ibam", "property": "electric field gradients and quadrupole couplings", "method": {"name": "r²SCAN+rVV10", "program": "dft", "known_error": "In our tests on 74 crystals, 83 quadrupole couplings of various elements lay typically 10% from the measured ones, and within 25% four times in five, though small ones can be far off."}, "notes": ["The gradients are for atoms at rest. Vzz is the tensor's principal value of largest size. A coupling is the size of eQVzz/h, for the isotope's tabulated quadrupole moment Q (Stone, IAEA, INDC(NDS)-0833, 2021)."], "caution": "The crystal's structure or ground state is in some doubt; see the notes after the results.", "structure": {"cell": {"a": 8.254, "b": 14.013, "c": 6.637}, "sites": [["Rb", "4a", 0, 0, 0.25], ["K", "8j", 0.1899, 0.3173, 0], ["Al", "4b", 0.5, 0, 0.25], ["As", "8j", 0.1717, 0.5922, 0]], "relaxed_in": "r²SCAN+rVV10", "starting_structure": "a calculated one from the Alexandria database"}, "values": {"sites": {"Rb": {"Vzz_1e21_V_per_m2": -10.8, "asymmetry": 0.02, "isotope": "87Rb", "quadrupole_coupling_size_MHz": 34.8, "highest_NQR_line_MHz": 17.4}, "K": {"Vzz_1e21_V_per_m2": -3.05, "asymmetry": 0.65, "isotope": "39K", "quadrupole_coupling_size_MHz": 4.45, "highest_NQR_line_MHz": 2.37}, "Al": {"Vzz_1e21_V_per_m2": 0.199, "asymmetry": 0.52, "isotope": "27Al", "quadrupole_coupling_size_MHz": 0.707, "highest_NQR_line_MHz": 0.202}, "As": {"Vzz_1e21_V_per_m2": -9.21, "asymmetry": 0.18, "Vzz_axis": "at 85° to its shortest bond (to Al)", "isotope": "75As", "quadrupole_coupling_size_MHz": 69.3, "highest_NQR_line_MHz": 34.8}}}, "ground_state": {"method": "r²SCAN+rVV10", "program": "dft", "energy_above_hull_meV_per_atom": 23, "magnetic_order": "none"}, "notes_on_the_results": {"notes": ["By Löwdin's projections, As's p orbital along the axis of Vzz holds 1.65 electrons, and the two across it 1.38 each on average. These counts move charge from anions to cations, so they compare only between sites with like neighbours, and to about 0.03 electron. In our tests such counts followed large changes of a gradient, but not always those of about 10%.", "The remaining notes are on the crystal's structure and ground state.", "At its size, the gap in r²SCAN+rVV10 is typically 20 to 40% too narrow, by our tests, and can be under half the real one."]}, "run_times": {"this_property": ["r²SCAN+rVV10 single point with electric field gradients (12 atoms, 120 k-points): 34 s on 4 vCPUs (Intel Xeon).", "r²SCAN+rVV10 single point (12 atoms, 120 k-points): 49 s on 4 vCPUs (Intel Xeon).", "Together these used 5.5 vCPU-minutes."]}}